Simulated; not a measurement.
{"material": "amorphous Sc₀.₉Tb₀.₁O₁.₂₉N₀.₁₄ on GaN", "family": "amorphous insulators on GaN and silicon carbide", "design": {"channel": "GaN", "host": "Sc", "guest": "Tb", "share": 0.1, "nitrogen": 0.1}, "what": "one cell of amorphous Sc₀.₉Tb₀.₁O₁.₂₉N₀.₁₄", "formula": "Sc38Tb4N6O54", "method": "Quenched from the melt with the learned potential PET-MAD, which also gave the vibrations, and relaxed with its cell in r²SCAN (our DFT code). The gap with vibrations is from one snapshot, so its difference from the gap at rest is noisy. A gap is at Γ. It passes over one filled level for every 20 anions, and up to as many empty ones that are spread over fewer than ten atoms. The optical permittivity is from r²SCAN in VASP.", "check_against_measurements": {"summary": "Barriers for holes were compared with 18 photoemission values from three groups, mostly of simple oxides on GaN. A change of insulator within one group's values was 0.63 eV off, against 1.03 eV for predicting no change, but among the metal oxides alone it was hardly better than predicting no change. Barriers for electrons failed the same check (1.6 eV off, no better than no change), and oxynitrides, the interface's own dipole and the other properties are unchecked.", "properties": {"barrier for holes": {"bar": "missed, with an error in a change of 0.63 eV, where 0.5 was allowed and predicting no change gives 1.03", "least_change_taken_as_resolved": "0.65 eV"}}, "failed": {"barrier for electrons": "an error in a change of 1.63 eV, against a bar of 0.50 and 1.60 for predicting no change"}}, "known_limit": "Against 12 measured cases on GaN and SiC, ten of this method's conduction edges were within about 0.8 eV, as often high as low. MgO's was about 3 eV too low, and that of an oxide of Al and Ti 1.5 eV too high. So a change in the barrier for electrons between insulators was no better than predicting none. Where our DFT code holds a lanthanide's 4f shell in the core, it uses pslibrary's PAW files with an added f projector. That projector was set by agreement with VASP, so a repeat in VASP isn't wholly independent.", "caveats": ["The learned potential treated Tb as Y. DFT has Tb with its 4f shell in the core, so the edges leave out any 4f levels.", "By our own rule, a cell is partly crystallised if its cations' strongest Bragg peak is over half a perfect crystal's. Glassy ones have 0.15 to 0.4 of it, and some lie between.", "The hybrid's gaps of these glasses can miss those of real films by about 2 eV either way. Silica's is 9.9 eV against a measured 8.9 (Afanas'ev and Stesmans, 2000), and MgO's barriers on GaN are 2.3 eV for holes and 0.1 for electrons, against a measured 1.2 and 2.8 (Supardan and colleagues, 2019)."], "quench_ps": 14.4, "partly_crystallised": false, "gap_ev": {"r2scan": 3.43, "hse06": 4.312, "dielectric_dependent_pbe0": 4.905, "dielectric_dependent_pbe0_with_vibrations": 4.691}, "cations": {"Sc": {"anions_around": 5.605, "median_bond_angstrom": 2.117}, "Tb": {"anions_around": 6.0, "median_bond_angstrom": 2.296}}, "largest_force_left_ev_angstrom": 0.049, "structure_from_learned_potential": {"lattice_angstrom": [[10.994, 0.0, 0.0], [0.0, 10.994, 0.0], [0.0, 0.0, 10.994]], "sites_fractional": [["Sc", 0.1296, 0.5171, 0.3783], ["O", 0.9792, 0.3227, 0.0472], ["Sc", 0.2918, 0.9042, 0.6376], ["Tb", 0.3322, 0.3947, 0.8505], ["Sc", 0.9344, 0.9097, 0.1202], ["O", 0.5144, 0.4451, 0.4096], ["O", 0.1972, 0.5375, 0.7903], ["Sc", 0.1137, 0.44, 0.6493], ["O", 0.7213, 0.6933, 0.5121], ["O", 0.784, 0.1099, 0.0326], ["O", 0.4606, 0.252, 0.9215], ["Sc", 0.8623, 0.5372, 0.102], ["O", 0.5046, 0.6575, 0.1442], ["O", 0.491, 0.8755, 0.9497], ["O", 0.3548, 0.8798, 0.1889], ["Sc", 0.5683, 0.5936, 0.7452], ["Sc", 0.4303, 0.0683, 0.8969], ["Sc", 0.3907, 0.763, 0.0498], ["Sc", 0.099, 0.6951, 0.1554], ["Sc", 0.8381, 0.7425, 0.893], ["O", 0.4168, 0.4796, 0.6731], ["Sc", 0.6826, 0.7383, 0.1604], ["O", 0.1907, 0.5868, 0.542], ["O", 0.6959, 0.4796, 0.692], ["Sc", 0.8338, 0.5461, 0.5963], ["O", 0.9281, 0.6873, 0.6957], ["O", 0.2655, 0.0236, 0.9663], ["O", 0.9729, 0.6021, 0.4594], ["Sc", 0.4499, 0.3532, 0.5461], ["Sc", 0.7591, 0.0744, 0.3872], ["O", 0.0231, 0.8353, 0.96], ["Sc", 0.5441, 0.7819, 0.5053], ["Sc", 0.0944, 0.9979, 0.8905], ["Sc", 0.9388, 0.2752, 0.4271], ["O", 0.9409, 0.4086, 0.6816], ["Tb", 0.6797, 0.3984, 0.3056], ["O", 0.6858, 0.7389, 0.7757], ["Sc", 0.3089, 0.6317, 0.6706], ["Sc", 0.9154, 0.1841, 0.1502], ["O", 0.1749, 0.0134, 0.7205], ["Sc", 0.7408, 0.2968, 0.6368], ["O", 0.7397, 0.5864, 0.2591], ["N", 0.7343, 0.3935, 0.0456], ["Sc", 0.0971, 0.1587, 0.6649], ["O", 0.2653, 0.4003, 0.2933], ["O", 0.5191, 0.1066, 0.1016], ["N", 0.3019, 0.1245, 0.2493], ["O", 0.8036, 0.4037, 0.4727], ["Sc", 0.0587, 0.7372, 0.5722], ["Sc", 0.8551, 0.7051, 0.3751], ["O", 0.0503, 0.2541, 0.269], ["O", 0.5092, 0.4159, 0.1768], ["N", 0.4553, 0.7503, 0.6678], ["Tb", 0.3916, 0.2657, 0.1303], ["Tb", 0.8992, 0.3803, 0.8784], ["Sc", 0.2988, 0.8042, 0.3517], ["O", 0.9942, 0.1377, 0.8173], ["O", 0.3528, 0.2037, 0.5072], ["O", 0.1113, 0.8735, 0.2357], ["Sc", 0.1042, 0.6761, 0.8758], ["Sc", 0.5869, 0.5161, 0.0389], ["O", 0.7209, 0.6398, 0.0135], ["N", 0.9561, 0.5873, 0.9482], ["O", 0.0413, 0.0557, 0.069], ["O", 0.2539, 0.3619, 0.0286], ["O", 0.8015, 0.2337, 0.294], ["O", 0.1989, 0.2988, 0.7216], ["O", 0.8568, 0.9133, 0.7821], ["Sc", 0.411, 0.5391, 0.2874], ["O", 0.6402, 0.9318, 0.5917], ["Sc", 0.2127, 0.0066, 0.1426], ["Sc", 0.8179, 0.0787, 0.843], ["O", 0.0331, 0.5248, 0.2112], ["Sc", 0.2165, 0.2262, 0.3826], ["N", 0.9238, 0.8504, 0.4841], ["Sc", 0.6433, 0.9814, 0.048], ["O", 0.4194, 0.928, 0.4545], ["O", 0.9075, 0.7397, 0.1972], ["O", 0.1877, 0.7691, 0.7186], ["Sc", 0.5661, 0.8817, 0.7685], ["O", 0.23, 0.6471, 0.2799], ["O", 0.0811, 0.122, 0.4789], ["Sc", 0.4712, 0.0161, 0.2694], ["O", 0.5734, 0.2406, 0.6061], ["O", 0.8322, 0.1613, 0.5302], ["O", 0.6236, 0.0423, 0.8692], ["N", 0.7586, 0.2512, 0.8129], ["Sc", 0.1176, 0.3749, 0.1432], ["O", 0.1818, 0.8582, 0.4858], ["O", 0.7777, 0.8596, 0.0328], ["Sc", 0.0392, 0.9599, 0.3958], ["O", 0.5829, 0.1086, 0.3828], ["O", 0.2235, 0.6932, 0.0182], ["Sc", 0.5003, 0.0814, 0.5492], ["O", 0.4791, 0.5435, 0.8973], ["O", 0.4352, 0.6891, 0.3947], ["O", 0.8982, 0.0159, 0.2729], ["Sc", 0.6541, 0.2438, 0.963], ["O", 0.6219, 0.9025, 0.2232], ["O", 0.4271, 0.0109, 0.7172], ["Sc", 0.8031, 0.8334, 0.629], ["O", 0.0985, 0.3643, 0.4812]]}, "structure_after_r2scan": {"lattice_angstrom": [[10.933, -0.055, -0.016], [-0.055, 11.167, -0.087], [-0.016, -0.087, 10.918]], "sites_fractional": [["Sc", 0.1278, 0.5159, 0.3775], ["O", 0.9864, 0.3068, 0.0384], ["Sc", 0.2948, 0.8991, 0.6378], ["Tb", 0.3358, 0.3945, 0.8495], ["Sc", 0.9385, 0.9034, 0.1246], ["O", 0.5143, 0.4411, 0.4062], ["O", 0.1987, 0.5369, 0.7907], ["Sc", 0.116, 0.4374, 0.6493], ["O", 0.7209, 0.6925, 0.5157], ["O", 0.7815, 0.1146, 0.0311], ["O", 0.46, 0.2499, 0.925], ["Sc", 0.8592, 0.5484, 0.1078], ["O", 0.5028, 0.6611, 0.142], ["O", 0.4947, 0.8787, 0.9531], ["O", 0.3544, 0.88, 0.1899], ["Sc", 0.5707, 0.5954, 0.7401], ["Sc", 0.4311, 0.0672, 0.8992], ["Sc", 0.3906, 0.7667, 0.0489], ["Sc", 0.0982, 0.6893, 0.1524], ["Sc", 0.839, 0.7461, 0.8959], ["O", 0.4182, 0.4823, 0.6675], ["Sc", 0.6777, 0.7431, 0.1615], ["O", 0.1898, 0.5849, 0.5414], ["O", 0.6986, 0.4812, 0.692], ["Sc", 0.8366, 0.5458, 0.596], ["O", 0.9305, 0.6889, 0.6998], ["O", 0.2646, 0.0186, 0.964], ["O", 0.9718, 0.6034, 0.4579], ["Sc", 0.4493, 0.3525, 0.5437], ["Sc", 0.7558, 0.0768, 0.3828], ["O", 0.0206, 0.832, 0.9574], ["Sc", 0.5451, 0.7858, 0.5041], ["Sc", 0.0907, 0.9931, 0.8857], ["Sc", 0.9366, 0.2736, 0.4257], ["O", 0.9416, 0.4121, 0.6829], ["Tb", 0.6816, 0.3993, 0.2998], ["O", 0.6863, 0.7405, 0.7768], ["Sc", 0.3101, 0.6305, 0.6702], ["Sc", 0.9203, 0.1775, 0.1477], ["O", 0.1752, 0.0089, 0.7166], ["Sc", 0.7411, 0.2997, 0.638], ["O", 0.7318, 0.5918, 0.2616], ["N", 0.7366, 0.4002, 0.0514], ["Sc", 0.1021, 0.155, 0.665], ["O", 0.2649, 0.3986, 0.2931], ["O", 0.5195, 0.1073, 0.1048], ["N", 0.2979, 0.1226, 0.2483], ["O", 0.8053, 0.404, 0.4703], ["Sc", 0.0601, 0.7353, 0.572], ["Sc", 0.8521, 0.7046, 0.3771], ["O", 0.0495, 0.2538, 0.2672], ["O", 0.5072, 0.4211, 0.1724], ["N", 0.4546, 0.7531, 0.6672], ["Tb", 0.3905, 0.2665, 0.1317], ["Tb", 0.9002, 0.3869, 0.8835], ["Sc", 0.2993, 0.8016, 0.3506], ["O", 0.9962, 0.1328, 0.8128], ["O", 0.3512, 0.2029, 0.5079], ["O", 0.1095, 0.8692, 0.2341], ["Sc", 0.1033, 0.676, 0.8721], ["Sc", 0.5875, 0.5208, 0.0379], ["O", 0.721, 0.6448, 0.014], ["N", 0.9591, 0.5899, 0.9555], ["O", 0.0394, 0.0486, 0.0673], ["O", 0.2555, 0.3642, 0.0281], ["O", 0.8006, 0.2303, 0.2907], ["O", 0.2016, 0.2989, 0.7196], ["O", 0.8549, 0.9154, 0.7871], ["Sc", 0.4108, 0.5389, 0.2873], ["O", 0.6425, 0.9301, 0.5937], ["Sc", 0.2119, 0.0017, 0.1404], ["Sc", 0.8171, 0.0834, 0.8419], ["O", 0.0303, 0.5206, 0.2102], ["Sc", 0.2138, 0.2262, 0.3822], ["N", 0.9248, 0.8476, 0.4855], ["Sc", 0.6449, 0.9848, 0.0498], ["O", 0.4185, 0.9274, 0.4555], ["O", 0.907, 0.7336, 0.1965], ["O", 0.1892, 0.767, 0.719], ["Sc", 0.5687, 0.8826, 0.7699], ["O", 0.2294, 0.6442, 0.2783], ["O", 0.0795, 0.1225, 0.4776], ["Sc", 0.4687, 0.0177, 0.2712], ["O", 0.5712, 0.2438, 0.6095], ["O", 0.8288, 0.1635, 0.5292], ["O", 0.6239, 0.0438, 0.8696], ["N", 0.7582, 0.2547, 0.8156], ["Sc", 0.1158, 0.3728, 0.141], ["O", 0.1817, 0.855, 0.4852], ["O", 0.7772, 0.862, 0.0391], ["Sc", 0.0402, 0.9574, 0.3983], ["O", 0.579, 0.1108, 0.3864], ["O", 0.2236, 0.6969, 0.0161], ["Sc", 0.4966, 0.0849, 0.5534], ["O", 0.4835, 0.5429, 0.8925], ["O", 0.4357, 0.6889, 0.3939], ["O", 0.8996, 0.0139, 0.2743], ["Sc", 0.6551, 0.2468, 0.9672], ["O", 0.6224, 0.9072, 0.2285], ["O", 0.4278, 0.0095, 0.7186], ["Sc", 0.8036, 0.833, 0.6319], ["O", 0.0967, 0.3651, 0.4788]]}, "run_times": ["r²SCAN and HSE06 on the channel's crystal in our DFT code (4 atoms): 11 s on 16 vCPUs (Intel Xeon).", "melt, quench and vibrations of the glass with PET-MAD, 6 runs (102 atoms): 1,616 to 1,749 s each on 4 vCPUs (AMD EPYC).", "r²SCAN relaxation of the glass in our DFT code, 6 runs (102 atoms): 193 to 547 s each on 16 vCPUs (Intel Xeon).", "levels of the glass in our DFT code, once with HSE06 and twice with dielectric-dependent PBE0, 6 runs (102 atoms): 389 to 582 s each on 16 vCPUs (Intel Xeon).", "melt and quench of the insulator on the channel with PET-MAD, 10 runs (293 atoms): 1,023 to 1,816 s each on 16 vCPUs (AMD EPYC).", "r²SCAN relaxation of the stack in our DFT code, 10 runs (383 atoms): 546 to 1,021 s each on 16 vCPUs (Intel Xeon)."]}